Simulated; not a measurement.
{"series": "H on the dangling bonds in a stack of SiO₂ on Si(110) (model 2)", "what_changes": "the site", "about": "These values are gathered from the members' own records, and the series may have further members that aren't given here. A pair of members is compared in the methods that have both. The methods disagree on it if two put it in opposite orders, each by more than any stated margin, and it's otherwise too close to tell if one is within that margin. Signs are counted likewise. A percentage is null where the mean size is within the margin. Agreement between methods doesn't show that they're right.", "quantities": [{"quantity": "the binding energy against the free atoms or radicals, in eV, with the Fermi level at mid-gap in Si", "methods_and_checks": ["Plane-wave PAW DFT, with waves that fade out about a cutoff of 510 eV and end at 561, the one k-point (¼, ¼, ¼) and 0.01 eV of Gaussian smearing. The meta-GGA r²SCAN and the screened hybrid HSE06 each relaxed all the atoms, at a fixed lattice. The learned potential PET-MAD proposed the forms. Each defect is in its lowest held charge, and a group such as OH is whole unless a note says otherwise. A layer's band edges are calculated apart, in the same functional on a k-mesh, and lined up by the potential at its inner atoms. They are the bulk material's, and lack a thin layer's confinement, though a monolayer's are those of the lone sheet. A crystal's have r²SCAN's shift from spin–orbit coupling, which nothing else has, and a glass's lie in the tails of its bands. Against 10 measured activation energies of H₂'s reaction with dangling bonds and of the H's loss, with zero-point terms, HSE06 was 0.35 eV off on average (16% of their size). That missed our marks, but beat predicting no change between like cases. The others' mean misses were: HISS 0.36 eV (17%), r²SCAN 0.39 eV (18%). At the Si and Ge of a channel, its barriers counted from H₂ in the gas were on average 0.33 eV too low (21%), and its energies to free an H atom 0.48 eV too high (18%). Some of the measured barriers count from H₂ dissolved in the oxide, which could move that first error by 0.1 eV (6%) either way. Those are all in Si, SiGe, SiC or SiO₂, and no other material's, passivant's or step's energy was checked. r²SCAN's anharmonic X–H stretches were on average 2.6% from 12 measured ones, some of them on free surfaces. That failed our check, as it did no better between like cases than predicting no change. Against 10 measured levels of dangling bonds at Si and SiC under SiO₂, HSE06 was 0.58 eV off on average (28% of the gap). That failed our check, as it did no better between like cases than predicting no change. On Si its +1/0 levels were on average 0.31 eV too low (28%), and its 0/−1 levels 0.13 eV too high (12%). On SiC those of a C adatom over a second-layer C, which may not be the measured centre, were 2.01 eV too high (62%). Against 46 measured levels of main-group defects in bulk crystals, placed in the middle of such stacks' channels, HSE06 gave a value for 43, and was 0.13 eV off on average (7% of the gap). That missed our marks, but beat predicting no change between like cases. Against 24 measured levels of transition metals placed likewise, HSE06 was 0.18 eV off on average (13% of the gap). That passed our check. Against 9 measured levels in insulators, which are less surely assigned, HSE06 gave a value for 7, and was 0.54 eV off on average (8% of the insulator's calculated gap), mostly too low. That missed our marks, but beat predicting no change between like cases. Against 36 measured valence offsets at insulators, HSE06 was 0.73 eV off on average (36% of their size), mostly too low. That missed our marks, but beat predicting no change between like cases. HSE06's isotropic hyperfine couplings were a median of 22% from 9 measured ones. That missed our marks, but beat predicting no change between like cases. For SiO₂ on Si(110) (model 2), the HSE06 barrier for holes from Si into amorphous SiO₂, as a mean over its interfaces, is 0.81 eV (18%) under the median of 4 laboratories' measurements. For SiO₂ on Si(110) (model 2), the HSE06 barrier for electrons from the valence edge of Si into amorphous SiO₂, as a mean over its interfaces, is 0.43 eV (10%) under the median of 2 laboratories' measurements."], "members": [{"member": "a dangling bond on O, backed by one Si, at H126, 3.6 Å into the amorphous SiO₂ from interface 2, Si(110) under SiO₂", "note": "At mid-gap HSE06 has the charge −1 when bare, and 0 with the passivant.", "HSE06": 4.6, "HISS": 4.79, "r²SCAN": 4.43}, {"member": "a dangling bond on Si, backed by three O, at H124, 3.5 Å into the amorphous SiO₂ from interface 1, Si(110) under SiO₂", "note": "At mid-gap HSE06 has the charge +1 when bare, and 0 with the passivant.", "HSE06": 3.97, "HISS": 4.0, "r²SCAN": 4.11}], "agreement": {"margin": 0.05, "all methods": {"on_each_member's_sign": {"agree": 2, "disagree": 0}, "on_each_pair's_order": {"agree": 1, "disagree": 0}}, "HISS against HSE06": {"on_each_member's_sign": {"agree": 2, "disagree": 0}, "on_each_pair's_order": {"agree": 1, "disagree": 0}, "mean_difference": 0.11, "mean_absolute_difference_as_percent_of_the_mean_size": 2.6, "mean_absolute_difference_in_changes_between_members_as_percent_of_their_mean_size": 25.4}, "r²SCAN against HSE06": {"on_each_member's_sign": {"agree": 2, "disagree": 0}, "on_each_pair's_order": {"agree": 1, "disagree": 0}, "mean_difference": -0.015, "mean_absolute_difference_as_percent_of_the_mean_size": 3.6, "mean_absolute_difference_in_changes_between_members_as_percent_of_their_mean_size": 49.2}}}, {"quantity": "the energy that passivation takes up, in eV, with atoms exchanged with their elements and the Fermi level at mid-gap in Si", "methods_and_checks": ["Plane-wave PAW DFT, with waves that fade out about a cutoff of 510 eV and end at 561, the one k-point (¼, ¼, ¼) and 0.01 eV of Gaussian smearing. The meta-GGA r²SCAN and the screened hybrid HSE06 each relaxed all the atoms, at a fixed lattice. The learned potential PET-MAD proposed the forms. Each defect is in its lowest held charge, and a group such as OH is whole unless a note says otherwise. A layer's band edges are calculated apart, in the same functional on a k-mesh, and lined up by the potential at its inner atoms. They are the bulk material's, and lack a thin layer's confinement, though a monolayer's are those of the lone sheet. A crystal's have r²SCAN's shift from spin–orbit coupling, which nothing else has, and a glass's lie in the tails of its bands. Against 10 measured activation energies of H₂'s reaction with dangling bonds and of the H's loss, with zero-point terms, HSE06 was 0.35 eV off on average (16% of their size). That missed our marks, but beat predicting no change between like cases. The others' mean misses were: HISS 0.36 eV (17%), r²SCAN 0.39 eV (18%). At the Si and Ge of a channel, its barriers counted from H₂ in the gas were on average 0.33 eV too low (21%), and its energies to free an H atom 0.48 eV too high (18%). Some of the measured barriers count from H₂ dissolved in the oxide, which could move that first error by 0.1 eV (6%) either way. Those are all in Si, SiGe, SiC or SiO₂, and no other material's, passivant's or step's energy was checked. r²SCAN's anharmonic X–H stretches were on average 2.6% from 12 measured ones, some of them on free surfaces. That failed our check, as it did no better between like cases than predicting no change. Against 10 measured levels of dangling bonds at Si and SiC under SiO₂, HSE06 was 0.58 eV off on average (28% of the gap). That failed our check, as it did no better between like cases than predicting no change. On Si its +1/0 levels were on average 0.31 eV too low (28%), and its 0/−1 levels 0.13 eV too high (12%). On SiC those of a C adatom over a second-layer C, which may not be the measured centre, were 2.01 eV too high (62%). Against 46 measured levels of main-group defects in bulk crystals, placed in the middle of such stacks' channels, HSE06 gave a value for 43, and was 0.13 eV off on average (7% of the gap). That missed our marks, but beat predicting no change between like cases. Against 24 measured levels of transition metals placed likewise, HSE06 was 0.18 eV off on average (13% of the gap). That passed our check. Against 9 measured levels in insulators, which are less surely assigned, HSE06 gave a value for 7, and was 0.54 eV off on average (8% of the insulator's calculated gap), mostly too low. That missed our marks, but beat predicting no change between like cases. Against 36 measured valence offsets at insulators, HSE06 was 0.73 eV off on average (36% of their size), mostly too low. That missed our marks, but beat predicting no change between like cases. HSE06's isotropic hyperfine couplings were a median of 22% from 9 measured ones. That missed our marks, but beat predicting no change between like cases. For SiO₂ on Si(110) (model 2), the HSE06 barrier for holes from Si into amorphous SiO₂, as a mean over its interfaces, is 0.81 eV (18%) under the median of 4 laboratories' measurements. For SiO₂ on Si(110) (model 2), the HSE06 barrier for electrons from the valence edge of Si into amorphous SiO₂, as a mean over its interfaces, is 0.43 eV (10%) under the median of 2 laboratories' measurements."], "members": [{"member": "a dangling bond on O, backed by one Si, at H126, 3.6 Å into the amorphous SiO₂ from interface 2, Si(110) under SiO₂", "note": "At mid-gap HSE06 has the charge −1 when bare, and 0 with the passivant.", "HSE06": -2.34, "HISS": -2.53, "r²SCAN": -2.09}, {"member": "a dangling bond on Si, backed by three O, at H124, 3.5 Å into the amorphous SiO₂ from interface 1, Si(110) under SiO₂", "note": "At mid-gap HSE06 has the charge +1 when bare, and 0 with the passivant."}]}]}